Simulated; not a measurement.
{"material": "amorphous Nb₂Sr₂O₇ on Si", "family": "amorphous insulators on silicon, germanium and other cubic channels", "design": {"channel": "Si", "host": "Sr", "guest": "Nb", "share": 0.5, "nitrogen": 0}, "what": "one periodic stack of amorphous Nb₂Sr₂O₇ and Si(001), with two interfaces", "formula": "Nb20Sr20O86Si88", "method": "A stack is periodic, with two abrupt interfaces on Si(001), and has no native oxide, interlayer, hydrogen or fixed charge. The insulator has just enough extra anions to take the electrons of the faces' cut bonds. The insulator was melted and quenched between the faces by the learned potential PET-MAD, with every mass set to 25 u, under restraints that keep the channel whole, its back bonds free of anions, the anions apart and the film unpolarised. Then r²SCAN relaxed it for up to about eight steps at one k-point, with the channel's inner planes held, and lined up the two sides by the potentials at their atoms. The insulator's edges are medians over 6 cells of the glass alone, which PET-MAD quenched and r²SCAN relaxed. They are from PBE0 with 1/ε∞ of exact exchange, in one snapshot of PET-MAD's zero-point and 300 K vibrations. The channel's edges are HSE06's at r²SCAN's lattice, with the valence edge raised as spin–orbit coupling raises r²SCAN's. The code is our DFT code, but for the channel's lattice and spin–orbit shift and the glass's ε∞, which are VASP's.", "check_against_measurements": {"summary": "This method failed its check, against internal photoemission from one group on 12 channels and photoemission from seven groups on silicon. Between channels, a change in the insulator's conduction edge over the channel's valence edge was 0.68 eV off (root mean square), where 0.5 was allowed and predicting no change gives 0.70. A change of insulator was 0.69 eV off for electrons, against 0.64, and 0.87 for holes, against 0.92. Without silica, both were about twice as far off as predicting no change. Against internal photoemission, the conduction edges of insulators other than silica lay 0.5 eV too low on silicon, on average, and 0.5 eV too high on germanium. Barriers for holes were 0.7 eV too high on average, and Al₂O₃'s and HfO₂'s on silicon 0.9 to 2.3 eV too high. Nine of the alloy channels weren't compared, SiGe among them. The channel's gap, which the barrier for electrons subtracts, is unchecked, as are the density, the permittivity and the bonds.", "properties": {}}, "caveats": ["The potential feels no long-range field, and it sets where the ions near the interface end up, and so the interface's dipole. Melting eight pairs again in r²SCAN moved their mean barriers by up to 0.7 eV, and the standard errors leave that out.", "A stack has a gap if r²SCAN gives it over 0.3 eV at its one k-point. The others are averaged in, and the mean is unsound if they are the majority.", "By our own rule, a cell is partly crystallised if its cations' strongest Bragg peak is over half a perfect crystal's. Glassy ones have 0.15 to 0.4 of it, and some lie between.", "The hybrid's gaps of these glasses can miss those of real films by about 2 eV either way. Silica's is 9.9 eV against a measured 8.9 (Afanas'ev and Stesmans, 2000)."], "this_stack": {"electron_barrier_ev": 0.597, "hole_barrier_ev": 4.193, "r2scan_gap_at_one_k_point_ev": 0.685}, "mean_of_all_stacks": {"electron_barrier_ev": 0.936, "hole_barrier_ev": 3.854, "percent_with_a_gap": 90.0}, "partly_crystallised": false, "strongest_bragg_peak_of_the_cations": 0.23, "mean_atom_of_the_channel_faces": {"bonds_to_insulator_anions": 2.0, "bonds_to_insulator_cations": 0.0, "bonds_along_the_face": 0.0, "share_with_under_four_bonds": 0.0}, "largest_force_left_ev_angstrom": 0.303, "quench_ps": 14.1, "structure_from_learned_potential": {"lattice_angstrom": [[10.88, 0.0, 0.0], [0.0, 10.88, 0.0], [0.0, 0.0, 34.109]], "sites_fractional": [["Si", 0.9725, 0.9717, 0.4042], ["Si", 0.2618, 0.2693, 0.4014], ["Si", 0.9509, 0.4632, 0.4037], ["Si", 0.2624, 0.7689, 0.396], ["Si", 0.5446, 0.0399, 0.4039], ["Si", 0.7461, 0.254, 0.3932], ["Si", 0.4673, 0.4892, 0.3991], ["Si", 0.7567, 0.7587, 0.3956], ["Si", 0.109, 0.369, 0.3626], ["Si", 0.3792, 0.1244, 0.3637], ["Si", 0.1158, 0.8771, 0.36], ["Si", 0.367, 0.6257, 0.3569], ["Si", 0.6163, 0.3831, 0.3588], ["Si", 0.8761, 0.1191, 0.3604], ["Si", 0.6218, 0.8835, 0.3605], ["Si", 0.8683, 0.6144, 0.3588], ["Si", 0.9977, 0.2448, 0.3197], ["Si", 0.2509, 0.0007, 0.3215], ["Si", 0.9977, 0.7447, 0.3199], ["Si", 0.2398, 0.4946, 0.32], ["Si", 0.496, 0.2493, 0.3199], ["Si", 0.7502, 0.999, 0.3191], ["Si", 0.4987, 0.7532, 0.3199], ["Si", 0.7451, 0.4982, 0.318], ["Si", 0.125, 0.125, 0.2791], ["Si", 0.375, 0.375, 0.2791], ["Si", 0.125, 0.625, 0.2791], ["Si", 0.375, 0.875, 0.2791], ["Si", 0.625, 0.125, 0.2791], ["Si", 0.875, 0.375, 0.2791], ["Si", 0.625, 0.625, 0.2791], ["Si", 0.875, 0.875, 0.2791], ["Si", 0.0, 0.0, 0.2392], ["Si", 0.25, 0.25, 0.2392], ["Si", 0.0, 0.5, 0.2392], ["Si", 0.25, 0.75, 0.2392], ["Si", 0.5, 0.0, 0.2392], ["Si", 0.75, 0.25, 0.2392], ["Si", 0.5, 0.5, 0.2392], ["Si", 0.75, 0.75, 0.2392], ["Si", 0.125, 0.375, 0.1993], ["Si", 0.375, 0.125, 0.1993], ["Si", 0.125, 0.875, 0.1993], ["Si", 0.375, 0.625, 0.1993], ["Si", 0.625, 0.375, 0.1993], ["Si", 0.875, 0.125, 0.1993], ["Si", 0.625, 0.875, 0.1993], ["Si", 0.875, 0.625, 0.1993], ["Si", 0.0, 0.25, 0.1595], ["Si", 0.25, 0.0, 0.1595], ["Si", 0.0, 0.75, 0.1595], ["Si", 0.25, 0.5, 0.1595], ["Si", 0.5, 0.25, 0.1595], ["Si", 0.75, 0.0, 0.1595], ["Si", 0.5, 0.75, 0.1595], ["Si", 0.75, 0.5, 0.1595], ["Si", 0.125, 0.125, 0.1196], ["Si", 0.375, 0.375, 0.1196], ["Si", 0.125, 0.625, 0.1196], ["Si", 0.375, 0.875, 0.1196], ["Si", 0.625, 0.125, 0.1196], ["Si", 0.875, 0.375, 0.1196], ["Si", 0.625, 0.625, 0.1196], ["Si", 0.875, 0.875, 0.1196], ["Si", 0.0003, 0.0049, 0.0799], ["Si", 0.2468, 0.2513, 0.0783], ["Si", 0.9986, 0.5004, 0.079], ["Si", 0.2504, 0.7512, 0.0812], ["Si", 0.5025, 0.0013, 0.0785], ["Si", 0.7464, 0.2538, 0.0783], ["Si", 0.5032, 0.5033, 0.0786], ["Si", 0.7478, 0.7474, 0.0779], ["Si", 0.1201, 0.3779, 0.0375], ["Si", 0.3803, 0.132, 0.0387], ["Si", 0.1324, 0.8804, 0.0422], ["Si", 0.3783, 0.636, 0.041], ["Si", 0.6299, 0.3845, 0.0358], ["Si", 0.876, 0.1306, 0.0396], ["Si", 0.621, 0.871, 0.037], ["Si", 0.8736, 0.6194, 0.0372], ["Si", 0.9839, 0.2649, 0.9957], ["Si", 0.2786, 0.981, 0.0013], ["Si", 0.9882, 0.7717, 0.0052], ["Si", 0.2597, 0.505, 0.0028], ["Si", 0.4715, 0.2908, 0.9989], ["Si", 0.7721, 0.9805, 0.0021], ["Si", 0.4781, 0.7658, 0.994], ["Si", 0.7775, 0.48, 0.9906], ["O", 0.1037, 0.4695, 0.7439], ["Sr", 0.61, 0.612, 0.491], ["O", 0.3773, 0.8777, 0.9853], ["O", 0.2286, 0.3251, 0.9136], ["O", 0.3312, 0.8926, 0.8457], ["Sr", 0.2398, 0.3691, 0.5769], ["O", 0.0962, 0.7667, 0.7192], ["Nb", 0.2115, 0.1623, 0.9189], ["O", 0.7315, 0.6131, 0.6283], ["O", 0.2919, 0.6483, 0.8862], ["Nb", 0.5951, 0.3135, 0.5571], ["O", 0.0779, 0.9961, 0.7573], ["O", 0.0439, 0.7458, 0.9619], ["O", 0.6286, 0.1407, 0.5525], ["Nb", 0.7203, 0.0195, 0.5865], ["Nb", 0.7404, 0.7328, 0.5746], ["Sr", 0.1569, 0.2527, 0.766], ["O", 0.0033, 0.1542, 0.6322], ["O", 0.6423, 0.3964, 0.5152], ["Nb", 0.8155, 0.6823, 0.8068], ["O", 0.9029, 0.2665, 0.7431], ["O", 0.7837, 0.736, 0.5238], ["O", 0.4607, 0.0324, 0.7798], ["Sr", 0.5034, 0.5481, 0.7557], ["O", 0.8676, 0.8731, 0.7948], ["O", 0.3599, 0.3837, 0.3994], ["Nb", 0.6181, 0.3396, 0.8399], ["Sr", 0.4874, 0.2655, 0.6672], ["Nb", 0.9781, 0.8643, 0.7468], ["O", 0.7998, 0.3646, 0.8213], ["Sr", 0.4208, 0.1787, 0.4829], ["O", 0.3742, 0.8669, 0.405], ["O", 0.1709, 0.7239, 0.5971], ["O", 0.0188, 0.4028, 0.6072], ["Nb", 0.7266, 0.9577, 0.8325], ["O", 0.8894, 0.9149, 0.7044], ["O", 0.4278, 0.2976, 0.5427], ["O", 0.4684, 0.5325, 0.444], ["O", 0.2189, 0.0414, 0.9622], ["O", 0.723, 0.7003, 0.4372], ["O", 0.9151, 0.6326, 0.5825], ["O", 0.505, 0.2623, 0.9545], ["O", 0.8721, 0.0893, 0.5647], ["O", 0.6819, 0.0938, 0.6321], ["O", 0.6162, 0.8823, 0.5731], ["O", 0.6905, 0.7857, 0.8344], ["Sr", 0.9663, 0.9725, 0.9314], ["Sr", 0.8846, 0.3952, 0.9012], ["Nb", 0.1328, 0.6702, 0.917], ["O", 0.0381, 0.5499, 0.9007], ["O", 0.2533, 0.1155, 0.8143], ["O", 0.7936, 0.334, 0.5819], ["Sr", 0.8842, 0.4928, 0.7276], ["O", 0.8848, 0.8785, 0.995], ["Nb", 0.1747, 0.0904, 0.631], ["O", 0.0328, 0.2023, 0.9558], ["O", 0.8682, 0.8598, 0.4061], ["O", 0.2896, 0.9873, 0.4924], ["O", 0.5761, 0.9979, 0.8546], ["O", 0.2286, 0.5702, 0.961], ["O", 0.6117, 0.1661, 0.7182], ["O", 0.9587, 0.5926, 0.6661], ["Nb", 0.3685, 0.8699, 0.4639], ["Sr", 0.6531, 0.661, 0.8978], ["O", 0.9647, 0.6732, 0.773], ["O", 0.0103, 0.5321, 0.4411], ["Sr", 0.9346, 0.7417, 0.4656], ["O", 0.5943, 0.6393, 0.5684], ["O", 0.366, 0.3998, 0.9923], ["O", 0.2881, 0.2193, 0.6325], ["O", 0.8314, 0.5939, 0.8511], ["Nb", 0.8847, 0.4945, 0.6306], ["O", 0.7442, 0.5243, 0.947], ["Sr", 0.3956, 0.4615, 0.9206], ["O", 0.3612, 0.1075, 0.8915], ["Sr", 0.0161, 0.8053, 0.6496], ["O", 0.2357, 0.7421, 0.4442], ["O", 0.7314, 0.0998, 0.7946], ["O", 0.0598, 0.791, 0.5234], ["Sr", 0.0769, 0.0242, 0.5174], ["O", 0.8355, 0.9857, 0.8705], ["O", 0.536, 0.3985, 0.6066], ["Nb", 0.8531, 0.2273, 0.7934], ["O", 0.5237, 0.7033, 0.9544], ["O", 0.825, 0.8735, 0.6027], ["O", 0.4371, 0.7675, 0.5001], ["O", 0.1935, 0.0054, 0.5859], ["O", 0.2277, 0.564, 0.8084], ["O", 0.0119, 0.9849, 0.4491], ["Sr", 0.2843, 0.8961, 0.7363], ["O", 0.7221, 0.6005, 0.7707], ["Nb", 0.3033, 0.7129, 0.8331], ["Sr", 0.8204, 0.1403, 0.6874], ["O", 0.0678, 0.2409, 0.5491], ["O", 0.8811, 0.3699, 0.9811], ["O", 0.3104, 0.6536, 0.7352], ["O", 0.9956, 0.1843, 0.815], ["O", 0.2423, 0.2568, 0.4483], ["O", 0.4503, 0.6858, 0.8128], ["O", 0.195, 0.9806, 0.6711], ["O", 0.5461, 0.4885, 0.6819], ["Nb", 0.3901, 0.0525, 0.8368], ["O", 0.6941, 0.2606, 0.8806], ["O", 0.492, 0.2191, 0.8286], ["O", 0.5986, 0.3471, 0.7791], ["O", 0.8224, 0.3815, 0.6647], ["O", 0.1665, 0.5397, 0.5336], ["O", 0.0934, 0.103, 0.8875], ["Sr", 0.5885, 0.1023, 0.9185], ["O", 0.0897, 0.8066, 0.8873], ["O", 0.1885, 0.7885, 0.7939], ["O", 0.6441, 0.156, 0.4159], ["O", 0.7472, 0.0254, 0.9582], ["O", 0.5532, 0.4748, 0.8639], ["O", 0.5014, 0.9947, 0.4489], ["Nb", 0.1634, 0.6222, 0.7596], ["Sr", 0.229, 0.5097, 0.4618], ["Nb", 0.0755, 0.6642, 0.5581], ["O", 0.8447, 0.3545, 0.4149], ["Nb", 0.5179, 0.1925, 0.7626], ["O", 0.3806, 0.2542, 0.7379], ["Sr", 0.0826, 0.9655, 0.8333], ["Nb", 0.9427, 0.2437, 0.585], ["O", 0.44, 0.6655, 0.6305], ["Sr", 0.4014, 0.7912, 0.5736], ["Nb", 0.5622, 0.5554, 0.6324]]}, "structure_after_r2scan": {"lattice_angstrom": [[10.88, 0.0, 0.0], [0.0, 10.88, 0.0], [0.0, 0.0, 34.109]], "sites_fractional": [["Si", 0.9772, 0.9696, 0.4032], ["Si", 0.2629, 0.2653, 0.3998], ["Si", 0.954, 0.4621, 0.4023], ["Si", 0.2705, 0.77, 0.3954], ["Si", 0.5501, 0.04, 0.402], ["Si", 0.7492, 0.2552, 0.3924], ["Si", 0.4718, 0.4837, 0.3974], ["Si", 0.7601, 0.7582, 0.3949], ["Si", 0.1104, 0.3669, 0.362], ["Si", 0.3815, 0.1221, 0.3633], ["Si", 0.1196, 0.8746, 0.36], ["Si", 0.3701, 0.6237, 0.3569], ["Si", 0.6195, 0.3812, 0.3575], ["Si", 0.8785, 0.1181, 0.3607], ["Si", 0.625, 0.882, 0.36], ["Si", 0.8704, 0.6143, 0.3584], ["Si", 0.9973, 0.2443, 0.3192], ["Si", 0.2523, 0.9997, 0.3211], ["Si", 0.999, 0.7448, 0.3196], ["Si", 0.2407, 0.4946, 0.3198], ["Si", 0.4964, 0.2486, 0.3193], ["Si", 0.7521, 0.9993, 0.3188], ["Si", 0.4993, 0.7535, 0.3196], ["Si", 0.7467, 0.4989, 0.3174], ["Si", 0.125, 0.125, 0.2791], ["Si", 0.375, 0.375, 0.2791], ["Si", 0.125, 0.625, 0.2791], ["Si", 0.375, 0.875, 0.2791], ["Si", 0.625, 0.125, 0.2791], ["Si", 0.875, 0.375, 0.2791], ["Si", 0.625, 0.625, 0.2791], ["Si", 0.875, 0.875, 0.2791], ["Si", 0.0, 0.0, 0.2392], ["Si", 0.25, 0.25, 0.2392], ["Si", 0.0, 0.5, 0.2392], ["Si", 0.25, 0.75, 0.2392], ["Si", 0.5, 0.0, 0.2392], ["Si", 0.75, 0.25, 0.2392], ["Si", 0.5, 0.5, 0.2392], ["Si", 0.75, 0.75, 0.2392], ["Si", 0.125, 0.375, 0.1993], ["Si", 0.375, 0.125, 0.1993], ["Si", 0.125, 0.875, 0.1993], ["Si", 0.375, 0.625, 0.1993], ["Si", 0.625, 0.375, 0.1993], ["Si", 0.875, 0.125, 0.1993], ["Si", 0.625, 0.875, 0.1993], ["Si", 0.875, 0.625, 0.1993], ["Si", 0.0, 0.25, 0.1595], ["Si", 0.25, 0.0, 0.1595], ["Si", 0.0, 0.75, 0.1595], ["Si", 0.25, 0.5, 0.1595], ["Si", 0.5, 0.25, 0.1595], ["Si", 0.75, 0.0, 0.1595], ["Si", 0.5, 0.75, 0.1595], ["Si", 0.75, 0.5, 0.1595], ["Si", 0.125, 0.125, 0.1196], ["Si", 0.375, 0.375, 0.1196], ["Si", 0.125, 0.625, 0.1196], ["Si", 0.375, 0.875, 0.1196], ["Si", 0.625, 0.125, 0.1196], ["Si", 0.875, 0.375, 0.1196], ["Si", 0.625, 0.625, 0.1196], ["Si", 0.875, 0.875, 0.1196], ["Si", 0.0035, 0.001, 0.08], ["Si", 0.2471, 0.2511, 0.0795], ["Si", 0.9985, 0.4995, 0.0796], ["Si", 0.2536, 0.7483, 0.0807], ["Si", 0.502, 0.0008, 0.0792], ["Si", 0.7487, 0.2509, 0.0782], ["Si", 0.5033, 0.5026, 0.078], ["Si", 0.7487, 0.7467, 0.0784], ["Si", 0.1228, 0.3777, 0.0389], ["Si", 0.3753, 0.1284, 0.0401], ["Si", 0.1335, 0.8746, 0.0415], ["Si", 0.3815, 0.6365, 0.0387], ["Si", 0.626, 0.3766, 0.0357], ["Si", 0.8802, 0.126, 0.0396], ["Si", 0.6238, 0.8736, 0.0382], ["Si", 0.8708, 0.6152, 0.0378], ["Si", 0.9885, 0.2639, 0.9983], ["Si", 0.2768, 0.98, 0.0015], ["Si", 0.9878, 0.7638, 0.006], ["Si", 0.262, 0.4997, 0.0031], ["Si", 0.4672, 0.2793, 0.9993], ["Si", 0.7756, 0.9781, 0.0024], ["Si", 0.4857, 0.7742, 0.9939], ["Si", 0.7736, 0.4723, 0.993], ["O", 0.0902, 0.4545, 0.7417], ["Sr", 0.6271, 0.5875, 0.4874], ["O", 0.3867, 0.8892, 0.9841], ["O", 0.2158, 0.3037, 0.9015], ["O", 0.3347, 0.8619, 0.8413], ["Sr", 0.255, 0.344, 0.5735], ["O", 0.0969, 0.7526, 0.7189], ["Nb", 0.1822, 0.1507, 0.9183], ["O", 0.7498, 0.5902, 0.6255], ["O", 0.2757, 0.6162, 0.8846], ["Nb", 0.6072, 0.281, 0.5558], ["O", 0.0541, 0.9709, 0.7586], ["O", 0.0383, 0.7331, 0.9618], ["O", 0.6503, 0.1109, 0.5546], ["Nb", 0.7436, 0.9892, 0.5865], ["Nb", 0.7599, 0.7051, 0.5718], ["Sr", 0.1792, 0.2925, 0.7851], ["O", 0.0118, 0.141, 0.6326], ["O", 0.6398, 0.3551, 0.5106], ["Nb", 0.7958, 0.6679, 0.802], ["O", 0.865, 0.2706, 0.7456], ["O", 0.8027, 0.71, 0.5212], ["O", 0.4644, 0.0178, 0.7794], ["Sr", 0.4962, 0.5089, 0.7551], ["O", 0.8422, 0.8537, 0.7895], ["O", 0.362, 0.3799, 0.3977], ["Nb", 0.6107, 0.3039, 0.8481], ["Sr", 0.4844, 0.2575, 0.6698], ["Nb", 0.9613, 0.8407, 0.7435], ["O", 0.7962, 0.3318, 0.8372], ["Sr", 0.4469, 0.1956, 0.474], ["O", 0.3809, 0.8699, 0.4039], ["O", 0.1867, 0.7047, 0.5945], ["O", 0.0373, 0.3801, 0.6051], ["Nb", 0.7083, 0.9355, 0.8314], ["O", 0.8868, 0.8943, 0.699], ["O", 0.4408, 0.2568, 0.5436], ["O", 0.4769, 0.5145, 0.4436], ["O", 0.2124, 0.0371, 0.9622], ["O", 0.7294, 0.698, 0.4368], ["O", 0.9334, 0.603, 0.5785], ["O", 0.4889, 0.2384, 0.9547], ["O", 0.893, 0.0642, 0.5642], ["O", 0.7112, 0.0579, 0.6328], ["O", 0.6371, 0.8522, 0.5731], ["O", 0.6642, 0.7666, 0.8287], ["Sr", 0.9492, 0.9333, 0.9283], ["Sr", 0.8794, 0.3557, 0.9089], ["Nb", 0.1201, 0.6469, 0.9174], ["O", 0.0178, 0.5286, 0.9046], ["O", 0.2459, 0.0776, 0.8083], ["O", 0.8092, 0.3119, 0.5772], ["Sr", 0.8713, 0.4811, 0.7236], ["O", 0.8843, 0.8707, 0.9952], ["Nb", 0.1816, 0.079, 0.6333], ["O", 0.0383, 0.2151, 0.9556], ["O", 0.8701, 0.8606, 0.4056], ["O", 0.3064, 0.9755, 0.4932], ["O", 0.5634, 0.9819, 0.8565], ["O", 0.2243, 0.5554, 0.9602], ["O", 0.6098, 0.1497, 0.7179], ["O", 0.9778, 0.5745, 0.6632], ["Nb", 0.3871, 0.8656, 0.4629], ["Sr", 0.6546, 0.6394, 0.8983], ["O", 0.9461, 0.6586, 0.7674], ["O", 0.0147, 0.5288, 0.4404], ["Sr", 0.9458, 0.7373, 0.4625], ["O", 0.6148, 0.6089, 0.5648], ["O", 0.3654, 0.3925, 0.9916], ["O", 0.2956, 0.2076, 0.633], ["O", 0.8241, 0.5892, 0.8467], ["Nb", 0.9069, 0.4752, 0.6276], ["O", 0.7399, 0.5081, 0.9483], ["Sr", 0.3828, 0.4314, 0.9191], ["O", 0.3317, 0.0778, 0.8892], ["Sr", 0.0402, 0.7893, 0.6478], ["O", 0.2498, 0.7395, 0.4437], ["O", 0.7273, 0.0833, 0.7971], ["O", 0.0759, 0.7714, 0.5209], ["Sr", 0.0943, 0.0094, 0.5151], ["O", 0.8261, 0.9419, 0.8678], ["O", 0.5519, 0.3718, 0.605], ["Nb", 0.8396, 0.2217, 0.7963], ["O", 0.5385, 0.7264, 0.9529], ["O", 0.8512, 0.8429, 0.5991], ["O", 0.461, 0.7581, 0.4969], ["O", 0.1965, 0.9884, 0.5896], ["O", 0.2103, 0.5331, 0.8059], ["O", 0.0193, 0.9787, 0.4484], ["Sr", 0.2683, 0.9093, 0.7451], ["O", 0.7063, 0.5763, 0.7668], ["Nb", 0.2916, 0.6807, 0.8324], ["Sr", 0.8292, 0.1284, 0.689], ["O", 0.0817, 0.2211, 0.5471], ["O", 0.8796, 0.3629, 0.9847], ["O", 0.3056, 0.6159, 0.7336], ["O", 0.9926, 0.1807, 0.8109], ["O", 0.2479, 0.2543, 0.4472], ["O", 0.4358, 0.6395, 0.8129], ["O", 0.2022, 0.9746, 0.6749], ["O", 0.5621, 0.4698, 0.68], ["Nb", 0.3803, 0.0293, 0.8376], ["O", 0.6648, 0.2134, 0.8885], ["O", 0.4717, 0.2037, 0.8296], ["O", 0.6277, 0.3101, 0.7861], ["O", 0.8357, 0.3628, 0.6604], ["O", 0.1895, 0.5228, 0.5315], ["O", 0.0653, 0.0811, 0.8882], ["Sr", 0.5521, 0.0505, 0.9277], ["O", 0.0819, 0.7815, 0.8857], ["O", 0.1788, 0.7602, 0.7938], ["O", 0.6443, 0.1601, 0.4155], ["O", 0.7478, 0.0172, 0.9577], ["O", 0.5544, 0.4462, 0.8703], ["O", 0.5139, 0.9929, 0.4476], ["Nb", 0.1555, 0.6062, 0.7557], ["Sr", 0.2336, 0.5033, 0.4581], ["Nb", 0.0935, 0.6445, 0.5552], ["O", 0.8454, 0.3562, 0.4146], ["Nb", 0.5285, 0.1757, 0.7648], ["O", 0.4002, 0.2694, 0.7444], ["Sr", 0.0644, 0.9457, 0.8317], ["Nb", 0.9557, 0.222, 0.5826], ["O", 0.4585, 0.6377, 0.6259], ["Sr", 0.4243, 0.7674, 0.5693], ["Nb", 0.5813, 0.5298, 0.6295]]}, "definitions": "The barrier for holes is the channel's valence edge less the insulator's, and that for electrons is the insulator's conduction edge less the channel's. By our own rule, the glass's valence edge passes over one filled level for every 20 anions, which in oxides usually puts it 0.2 to 0.7 eV under the highest, and with nitrogen can put it further. Its conduction edge passes over up to as many empty levels that are spread over fewer than ten atoms.", "run_times": ["r²SCAN and HSE06 on the channel's crystal in our DFT code (8 atoms): 26 s on 16 vCPUs (Intel Xeon).", "melt, quench and vibrations of the glass with PET-MAD, 6 runs (99 atoms): 1,498 to 3,215 s each on 4 vCPUs (AMD EPYC).", "r²SCAN relaxation of the glass in our DFT code, 6 runs (99 atoms): 225 to 737 s each on 16 vCPUs (AMD EPYC, Intel Xeon).", "levels of the glass in our DFT code, once with HSE06 and twice with dielectric-dependent PBE0, 6 runs (99 atoms): 317 to 440 s each on 16 vCPUs (AMD EPYC, Intel Xeon).", "melt and quench of the insulator on the channel with PET-MAD, 10 runs (214 atoms): 796 to 1,332 s each on 16 vCPUs (AMD EPYC, Intel Xeon).", "r²SCAN relaxation of the stack in our DFT code, 10 runs (214 atoms): 146 to 898 s each on 16 vCPUs (AMD EPYC, Intel Xeon)."]}